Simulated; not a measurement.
{"formula": "Ag2MgSbSe4", "space_group": "I-4", "property": "electric field gradients and quadrupole couplings", "method": {"name": "r²SCAN+rVV10", "program": "dft", "known_error": "In our tests on 74 crystals, none a known magnet or with a U, 83 quadrupole couplings lay typically 10% from the measured ones, but small ones can be far off, and in four salts with nearly degenerate d orbitals Fe's Mössbauer splittings were mostly 1.6 to 3 times too large."}, "notes": ["The gradients are for atoms at rest. Vzz is the tensor's principal value of largest size. A coupling is the size of eQVzz/h, for the isotope's tabulated quadrupole moment Q (Stone, IAEA, INDC(NDS)-0833, 2021). A site's number counts its element's sites in the structure's order.", "Spin–orbit coupling is left out, which can move the gradients at and beside Sb. In our tests it moved some heavy elements' by next to nothing, and Bi's in Bi₂Se₃ by over half.", "The gradients are those of the magnetic state, whose order, uneven filling of the orbitals or slight distortion can give a site a gradient or an asymmetry that the structure's symmetry forbids. Where it makes a site's atoms differ, the largest is given. An NQR line leaves out the hyperfine field of that order, which would split it."], "caution": "Some of these results are doubtful; see the notes after them.", "values": {"sites": {"Ag1": {"Vzz_1e21_V_per_m2": null}, "Ag2": {"Vzz_1e21_V_per_m2": 3.14, "asymmetry": 0.0}, "Mg": {"Vzz_1e21_V_per_m2": 0.06, "asymmetry": 0.0, "isotope": "25Mg", "quadrupole_coupling_size_MHz": 0.265, "highest_NQR_line_MHz": 0.08}, "Sb": {"Vzz_1e21_V_per_m2": -1.12, "asymmetry": 0.0, "Vzz_axis": "along c", "isotope": "121Sb", "quadrupole_coupling_size_MHz": 14.7, "highest_NQR_line_MHz": 4.41}, "Se": {"Vzz_1e21_V_per_m2": 27.6, "asymmetry": 0.09}}}, "structure": {"cell": {"a": 6.13, "c": 11.778}, "sites": [["Ag", "2a", 0, 0, 0], ["Ag", "2c", 0, 0.5, 0.25], ["Mg", "2b", 0, 0, 0.5], ["Sb", "2d", 0, 0.5, 0.75], ["Se", "8g", 0.244, 0.2475, 0.3778]], "relaxed_in": "r²SCAN+rVV10", "starting_structure": "a calculated one from the Alexandria database"}, "ground_state": {"method": "r²SCAN+rVV10", "program": "dft", "energy_above_hull_meV_per_atom": 123, "magnetic_order": "ferromagnetic", "kind_of_order_is_decided_in_this_method": false}, "notes_on_the_results": {"notes": ["In 10²¹ V/m², Vzz comes out as +0.39 (asymmetry 0.00) at Ag1. That isn't given as a value, since it changes much with the k-points.", "At Sb, a coarser mesh of k-points changes the gradient by 7%.", "By Löwdin's projections, Sb's p orbital along the axis of Vzz holds 0.84 electrons, and the two across it 0.82 each on average. These counts move charge from anions to cations, so they compare only between sites with like neighbours, and to about 0.03 electron. In our tests an imbalance of under 0.2 electron followed the gradient poorly.", "At Ag2, Mg and Se, a coarser mesh of k-points may change the gradient by up to a quarter, or by 0.04 × 10²¹ V/m² where it is small.", "The remaining notes are on the crystal's structure and ground state.", "The magnetic order is undecided, since no order with opposed spins was tried. DFT often gives a metal weak moments that the real one lacks, so this one's may not be real."]}, "run_times": {"this_property": ["r²SCAN+rVV10 single point with electric field gradients, 2 runs (8 atoms, spin-polarised): 1.7 min (864 k-points) and 5.5 min (2,000 k-points) on 16 vCPUs.", "r²SCAN+rVV10 single point (8 atoms, 432 k-points, spin-polarised): 1.9 min on 16 vCPUs (Intel Xeon).", "Together these used 2.4 vCPU-hours."]}}